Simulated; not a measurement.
{"material": "amorphous B₀.₈P₀.₂O₁.₇ on monolayer WS₂", "family": "amorphous insulators on monolayer channels", "design": {"channel": "WS2", "host": "B", "guest": "P", "share": 0.2, "nitrogen": 0}, "what": "one periodic stack of amorphous B₀.₈P₀.₂O₁.₇ and monolayer WS₂, with two interfaces", "formula": "W12B40H8O89P10S24", "method": "A stack is periodic, with one perfect trigonal prismatic sheet of 12 formula units between the two faces of a film of the insulator. The film was melted and quenched alone by the learned potential PET-MAD, with every mass set to 25 u, and four hydrogens on each face, which extra anions balance (two H₂O in an oxide). Restraints kept it within 21 Å, the anions apart, and each hydrogen on an anion near its face. That potential, with D3's dispersion, laid the sheet on the film and set the stack's height. Then r²SCAN+rVV10 relaxed its atoms for up to about eight steps at Γ, and r²SCAN at one other k-point lined up the sheet and the film's middle by the potentials at their atoms. The insulator's edges are medians over 6 cells of the glass alone, which PET-MAD quenched and r²SCAN relaxed. They are from PBE0 with 1/ε∞ of exact exchange, in one snapshot of PET-MAD's zero-point and 300 K vibrations. The sheet is cut from the 2H crystal, as r²SCAN+rVV10 relaxes that. Its edges are the free sheet's in HSE06, each moved as spin–orbit coupling moves r²SCAN's. The code is our DFT code, but for the crystal, the spin–orbit shifts and the glass's ε∞, which are VASP's.", "check_against_measurements": {"summary": "This method failed its check, against 20 barriers for holes by photoemission on MoS₂ and WS₂ of one or more layers. A change of insulator was 1.31 eV off (root mean square), where 0.5 was allowed and predicting no change gives 1.28. The values were 1.0 eV off, and the worst, one each of TiO₂ and ZnO, 2.5 eV. Three changes of channel on silica were 0.95 eV off, against 0.57. Six conduction edges by internal photoemission were from 0.4 eV too low to 1.4 eV too high. These figures are from before hydrogen was tethered to the anions in the melt. The channel's gap, which the barrier for electrons subtracts, is unchecked, as are the density, the permittivity and the bonds.", "properties": {}}, "caveats": ["The barriers rest on the dipoles of the film's faces, which the potential and the assumed amount of hydrogen set, and the standard errors leave that out. The potential feels no long-range field, and nothing keeps a film unpolarised. So a stack's barriers are for the film's middle, between faces whose own can differ by 2 eV. An insulator that is grown on a sheet may meet it quite differently, and its screening of the sheet's gap isn't included.", "A stack has a gap if r²SCAN gives it over 0.3 eV at its one k-point. The others are averaged in, and the mean is unsound if they are the majority.", "By our own rule, a cell is partly crystallised if its cations' strongest Bragg peak is over half a perfect crystal's. Glassy ones have 0.15 to 0.4 of it, and some lie between.", "The hybrid's gaps of these glasses can miss those of real films by about 2 eV either way. Silica's is 9.9 eV against a measured 8.9 (Afanas'ev and Stesmans, 2000).", "The quick quench leaves defects in some films, such as molecules of water, or silicon with under four anions."], "this_stack": {"electron_barrier_ev": 4.923, "hole_barrier_ev": 2.988, "r2scan_gap_at_one_k_point_ev": 0.081}, "mean_of_all_stacks": {"electron_barrier_ev": 3.756, "hole_barrier_ev": 4.152, "percent_with_a_gap": 62.5}, "partly_crystallised": false, "strongest_bragg_peak_of_the_cations": 0.123, "closest_pair_across_without_hydrogen": {"atoms": "S–O", "angstrom": 2.83}, "hydrogens_on_no_anion": 0, "oxygens_with_two_or_more_hydrogens": 2, "quench_ps": 14.7, "structure_from_learned_potential": {"lattice_angstrom": [[10.97, 0.0, 0.0], [-5.485, 9.5, 0.0], [0.0, 0.0, 27.382]], "sites_fractional": [["W", 0.1611, 0.6577, 0.0589], ["S", 0.8288, 0.3251, 0.0016], ["S", 0.8282, 0.3239, 0.1157], ["W", 0.3277, 0.9911, 0.0581], ["S", 0.9947, 0.6572, 0.0019], ["S", 0.9951, 0.6586, 0.116], ["W", 0.1618, 0.158, 0.0585], ["S", 0.8285, 0.8238, 0.0021], ["S", 0.83, 0.8261, 0.1159], ["W", 0.329, 0.4914, 0.0589], ["S", 0.9953, 0.1586, 0.0018], ["S", 0.9946, 0.1582, 0.1151], ["W", 0.4953, 0.8249, 0.0587], ["S", 0.1624, 0.492, 0.0023], ["S", 0.1616, 0.4911, 0.1159], ["W", 0.4949, 0.325, 0.059], ["S", 0.1607, 0.9912, 0.0013], ["S", 0.1619, 0.9913, 0.1151], ["W", 0.6621, 0.6584, 0.0593], ["S", 0.3287, 0.3247, 0.002], ["S", 0.3272, 0.3242, 0.116], ["W", 0.8282, 0.991, 0.0586], ["S", 0.4954, 0.658, 0.002], ["S", 0.4949, 0.6587, 0.1162], ["W", 0.661, 0.1576, 0.0585], ["S", 0.3275, 0.8235, 0.0015], ["S", 0.328, 0.8254, 0.1155], ["W", 0.8278, 0.4913, 0.059], ["S", 0.4941, 0.1584, 0.0014], ["S", 0.494, 0.1572, 0.1155], ["W", 0.9949, 0.8243, 0.0586], ["S", 0.6615, 0.492, 0.0019], ["S", 0.6617, 0.4918, 0.1163], ["W", 0.9951, 0.3249, 0.0586], ["S", 0.662, 0.991, 0.0014], ["S", 0.6623, 0.9919, 0.1157], ["O", 0.6219, 0.7518, 0.5327], ["O", 0.7039, 0.8719, 0.2856], ["O", 0.4537, 0.8188, 0.514], ["O", 0.8995, 0.2302, 0.7812], ["O", 0.0064, 0.2257, 0.4489], ["O", 0.4677, 0.5045, 0.6586], ["O", 0.4444, 0.9858, 0.4617], ["O", 0.178, 0.9178, 0.6677], ["O", 0.2221, 0.4092, 0.6612], ["O", 0.3117, 0.2585, 0.6761], ["O", 0.4106, 0.3854, 0.3331], ["B", 0.8004, 0.8579, 0.8666], ["O", 0.4308, 0.5383, 0.2607], ["O", 0.5517, 0.9885, 0.6235], ["B", 0.683, 0.0642, 0.605], ["O", 0.0902, 0.1695, 0.7563], ["P", 0.0532, 0.8534, 0.42], ["O", 0.9269, 0.3274, 0.5424], ["B", 0.587, 0.3455, 0.7615], ["B", 0.1342, 0.7459, 0.5727], ["O", 0.8648, 0.547, 0.6014], ["B", 0.9518, 0.9929, 0.5276], ["B", 0.0882, 0.2982, 0.6603], ["B", 0.7149, 0.9381, 0.7046], ["O", 0.6883, 0.1057, 0.5567], ["O", 0.8536, 0.9788, 0.2132], ["B", 0.3358, 0.3911, 0.6647], ["O", 0.1112, 0.1127, 0.2055], ["O", 0.2298, 0.7261, 0.3788], ["O", 0.347, 0.6243, 0.7764], ["O", 0.2471, 0.519, 0.3641], ["O", 0.8541, 0.6859, 0.2558], ["B", 0.7464, 0.618, 0.8468], ["B", 0.8925, 0.5772, 0.4431], ["B", 0.5934, 0.513, 0.6505], ["B", 0.7514, 0.7667, 0.534], ["B", 0.5359, 0.8177, 0.4041], ["O", 0.1959, 0.37, 0.2911], ["B", 0.0959, 0.5846, 0.4986], ["O", 0.0718, 0.0952, 0.5069], ["O", 0.6925, 0.8111, 0.687], ["B", 0.2942, 0.6475, 0.3845], ["O", 0.5781, 0.8468, 0.3567], ["B", 0.5085, 0.9407, 0.6699], ["B", 0.7251, 0.2197, 0.4291], ["O", 0.7303, 0.4146, 0.759], ["O", 0.8396, 0.9559, 0.9102], ["O", 0.671, 0.8323, 0.8444], ["O", 0.0502, 0.2045, 0.623], ["P", 0.9667, 0.177, 0.7412], ["O", 0.5446, 0.4788, 0.4157], ["O", 0.6995, 0.3396, 0.5515], ["O", 0.2267, 0.3996, 0.9125], ["O", 0.9934, 0.2797, 0.6974], ["O", 0.0973, 0.802, 0.9025], ["B", 0.9228, 0.1019, 0.6074], ["O", 0.8408, 0.0281, 0.7267], ["O", 0.3848, 0.5771, 0.5233], ["B", 0.8871, 0.6688, 0.5775], ["B", 0.8272, 0.9373, 0.2623], ["O", 0.7727, 0.6771, 0.5632], ["P", 0.258, 0.8657, 0.3516], ["B", 0.8497, 0.1593, 0.8247], ["B", 0.1983, 0.9629, 0.7162], ["O", 0.5178, 0.3038, 0.7182], ["O", 0.8043, 0.7324, 0.8765], ["B", 0.5002, 0.9051, 0.4751], ["B", 0.3481, 0.4638, 0.8867], ["B", 0.4732, 0.0529, 0.4172], ["B", 0.8813, 0.9502, 0.3876], ["O", 0.3855, 0.3794, 0.86], ["O", 0.8828, 0.7978, 0.7212], ["O", 0.72, 0.2189, 0.48], ["O", 0.3803, 0.9939, 0.3786], ["O", 0.4111, 0.6961, 0.413], ["B", 0.6665, 0.475, 0.4037], ["O", 0.744, 0.3018, 0.6396], ["B", 0.9378, 0.2062, 0.4013], ["O", 0.6027, 0.9591, 0.706], ["O", 0.2412, 0.8076, 0.6055], ["B", 0.5007, 0.4192, 0.8323], ["O", 0.5109, 0.3238, 0.8034], ["B", 0.9773, 0.7643, 0.741], ["O", 0.799, 0.0788, 0.6285], ["O", 0.1209, 0.8714, 0.3667], ["B", 0.416, 0.7404, 0.7946], ["B", 0.6292, 0.9229, 0.8303], ["B", 0.2577, 0.49, 0.5018], ["O", 0.1475, 0.8801, 0.4609], ["O", 0.7104, 0.0661, 0.8295], ["O", 0.4276, 0.6064, 0.8904], ["O", 0.2315, 0.2115, 0.433], ["O", 0.0363, 0.472, 0.3095], ["O", 0.3693, 0.8823, 0.68], ["O", 0.2164, 0.3501, 0.5039], ["O", 0.5956, 0.1716, 0.4066], ["O", 0.1734, 0.5316, 0.4782], ["O", 0.8611, 0.8668, 0.506], ["O", 0.0223, 0.7715, 0.5721], ["O", 0.4919, 0.8674, 0.8133], ["O", 0.6753, 0.491, 0.3532], ["B", 0.7629, 0.7393, 0.6942], ["B", 0.9941, 0.0385, 0.2304], ["O", 0.3378, 0.2744, 0.2498], ["O", 0.6003, 0.905, 0.4423], ["O", 0.941, 0.6299, 0.7529], ["O", 0.9658, 0.9944, 0.2796], ["O", 0.9248, 0.6973, 0.417], ["P", 0.3427, 0.3837, 0.2819], ["P", 0.729, 0.398, 0.6066], ["O", 0.7147, 0.6108, 0.6725], ["O", 0.9305, 0.9605, 0.8369], ["B", 0.2625, 0.8704, 0.6498], ["O", 0.863, 0.0607, 0.3862], ["O", 0.2744, 0.8648, 0.2991], ["P", 0.5435, 0.5253, 0.3582], ["O", 0.9855, 0.9471, 0.4149], ["O", 0.3098, 0.0875, 0.7295], ["O", 0.7879, 0.8324, 0.3617], ["O", 0.7574, 0.468, 0.4353], ["B", 0.486, 0.7147, 0.5232], ["O", 0.1102, 0.8717, 0.7502], ["O", 0.9758, 0.5633, 0.4753], ["O", 0.1412, 0.6541, 0.5415], ["O", 0.945, 0.1886, 0.8623], ["O", 0.8407, 0.2581, 0.4033], ["B", 0.3774, 0.2158, 0.7083], ["O", 0.6075, 0.5581, 0.8341], ["O", 0.8284, 0.5672, 0.8288], ["P", 0.9729, 0.0669, 0.8805], ["O", 0.9103, 0.0064, 0.5735], ["O", 0.0447, 0.28, 0.3625], ["P", 0.1145, 0.4125, 0.3321], ["P", 0.1358, 0.2193, 0.4682], ["P", 0.7757, 0.2541, 0.5323], ["O", 0.1104, 0.1279, 0.9048], ["B", 0.8312, 0.534, 0.7803], ["B", 0.6913, 0.8513, 0.3351], ["O", 0.6017, 0.4219, 0.6169], ["H", 0.5163, 0.5563, 0.2444], ["H", 0.9366, 0.766, 0.2692], ["H", 0.8508, 0.6075, 0.2729], ["H", 0.2014, 0.1649, 0.2243], ["H", 0.182, 0.2963, 0.9093], ["H", 0.0011, 0.7743, 0.894], ["H", 0.5137, 0.6462, 0.8714], ["H", 0.149, 0.8452, 0.8732]]}, "structure_after_r2scan": {"lattice_angstrom": [[10.97, 0.0, 0.0], [-5.485, 9.5, 0.0], [0.0, 0.0, 27.382]], "sites_fractional": [["W", 0.1139, 0.6393, 0.0587], ["S", 0.7827, 0.3051, 0.0018], ["S", 0.7826, 0.3052, 0.1158], ["W", 0.2816, 0.9703, 0.058], ["S", 0.9482, 0.6384, 0.0014], ["S", 0.9487, 0.6403, 0.1158], ["W", 0.1148, 0.1394, 0.0585], ["S", 0.7826, 0.8061, 0.001], ["S", 0.7827, 0.8048, 0.1152], ["W", 0.2826, 0.4709, 0.0586], ["S", 0.9493, 0.1405, 0.002], ["S", 0.9498, 0.1398, 0.1158], ["W", 0.4513, 0.8081, 0.0586], ["S", 0.117, 0.474, 0.0021], ["S", 0.1171, 0.4739, 0.1162], ["W", 0.4508, 0.3079, 0.0587], ["S", 0.1162, 0.9735, 0.0007], ["S", 0.1156, 0.9718, 0.1149], ["W", 0.6148, 0.6401, 0.0583], ["S", 0.2829, 0.3055, 0.0015], ["S", 0.2826, 0.3054, 0.1157], ["W", 0.7834, 0.9713, 0.0586], ["S", 0.4486, 0.6394, 0.0017], ["S", 0.4492, 0.6396, 0.1157], ["W", 0.6141, 0.1389, 0.0588], ["S", 0.2823, 0.8046, 0.0013], ["S", 0.2828, 0.806, 0.1156], ["W", 0.7828, 0.471, 0.0588], ["S", 0.4489, 0.1397, 0.0015], ["S", 0.4476, 0.1388, 0.1155], ["W", 0.9508, 0.8075, 0.0578], ["S", 0.617, 0.4734, 0.0015], ["S", 0.6167, 0.4738, 0.1156], ["W", 0.952, 0.3084, 0.0589], ["S", 0.6173, 0.9736, 0.0016], ["S", 0.6174, 0.9732, 0.1159], ["O", 0.658, 0.7476, 0.5244], ["O", 0.7331, 0.8548, 0.2788], ["O", 0.4945, 0.8231, 0.5081], ["O", 0.8795, 0.2147, 0.7707], ["O", 0.0192, 0.2105, 0.4517], ["O", 0.4897, 0.4814, 0.6697], ["O", 0.4785, 0.9898, 0.4574], ["O", 0.182, 0.8773, 0.6782], ["O", 0.2473, 0.3906, 0.662], ["O", 0.3248, 0.2342, 0.6832], ["O", 0.4537, 0.4009, 0.3274], ["B", 0.7511, 0.871, 0.8697], ["O", 0.4326, 0.5566, 0.2624], ["O", 0.573, 0.9983, 0.6264], ["B", 0.7021, 0.0726, 0.6058], ["O", 0.0967, 0.1808, 0.7674], ["P", 0.088, 0.8742, 0.4159], ["O", 0.9455, 0.3263, 0.541], ["B", 0.5739, 0.3499, 0.7674], ["B", 0.1619, 0.7425, 0.5768], ["O", 0.8891, 0.546, 0.6048], ["B", 0.9792, 0.9931, 0.5266], ["B", 0.1107, 0.2859, 0.6589], ["B", 0.7414, 0.9302, 0.7047], ["O", 0.7023, 0.1113, 0.557], ["O", 0.892, 0.9575, 0.2079], ["B", 0.3561, 0.3682, 0.671], ["O", 0.146, 0.1213, 0.2051], ["O", 0.244, 0.7455, 0.3517], ["O", 0.2999, 0.64, 0.7816], ["O", 0.2749, 0.5453, 0.3515], ["O", 0.8697, 0.6776, 0.263], ["B", 0.695, 0.6291, 0.8551], ["B", 0.9309, 0.5995, 0.442], ["B", 0.6165, 0.5008, 0.6565], ["B", 0.7864, 0.7639, 0.5323], ["B", 0.5558, 0.8285, 0.3938], ["O", 0.2183, 0.3525, 0.2944], ["B", 0.1272, 0.5972, 0.4987], ["O", 0.1044, 0.0972, 0.5087], ["O", 0.7145, 0.8004, 0.6885], ["B", 0.3111, 0.6762, 0.3675], ["O", 0.6052, 0.8461, 0.3473], ["B", 0.5356, 0.9438, 0.6724], ["B", 0.7518, 0.2277, 0.4288], ["O", 0.7157, 0.4244, 0.7758], ["O", 0.8011, 0.9794, 0.9106], ["O", 0.6241, 0.8506, 0.847], ["O", 0.07, 0.1983, 0.6197], ["P", 0.9778, 0.1738, 0.7412], ["O", 0.5843, 0.5067, 0.4092], ["O", 0.7243, 0.3485, 0.5512], ["O", 0.196, 0.4071, 0.9121], ["O", 0.016, 0.2708, 0.6953], ["O", 0.0542, 0.7991, 0.9071], ["B", 0.939, 0.103, 0.6039], ["O", 0.8736, 0.02, 0.7226], ["O", 0.4198, 0.5789, 0.5128], ["B", 0.9144, 0.6685, 0.5807], ["B", 0.86, 0.9226, 0.2572], ["O", 0.801, 0.6781, 0.5656], ["P", 0.2868, 0.9046, 0.3412], ["B", 0.8258, 0.1649, 0.8163], ["B", 0.2016, 0.9319, 0.7251], ["O", 0.5287, 0.2689, 0.7267], ["O", 0.746, 0.7439, 0.8842], ["B", 0.5335, 0.9066, 0.4684], ["B", 0.3107, 0.4822, 0.8834], ["B", 0.5036, 0.0602, 0.414], ["B", 0.9114, 0.9652, 0.3841], ["O", 0.3439, 0.407, 0.8506], ["O", 0.8831, 0.7746, 0.7343], ["O", 0.7372, 0.2252, 0.4794], ["O", 0.4096, 0.0024, 0.3755], ["O", 0.4162, 0.7351, 0.401], ["B", 0.7031, 0.4921, 0.4018], ["O", 0.7664, 0.2968, 0.6381], ["B", 0.968, 0.2168, 0.4022], ["O", 0.6331, 0.9568, 0.7064], ["O", 0.264, 0.7972, 0.6116], ["B", 0.4628, 0.4483, 0.8247], ["O", 0.4723, 0.353, 0.7957], ["B", 0.9758, 0.7487, 0.7596], ["O", 0.8195, 0.0833, 0.6267], ["O", 0.1529, 0.9071, 0.3618], ["B", 0.3747, 0.7617, 0.7945], ["B", 0.5937, 0.9438, 0.8264], ["B", 0.2841, 0.4963, 0.4979], ["O", 0.1871, 0.903, 0.4553], ["O", 0.6842, 0.0849, 0.8216], ["O", 0.388, 0.6235, 0.8914], ["O", 0.2565, 0.2229, 0.4342], ["O", 0.0427, 0.4399, 0.3017], ["O", 0.3974, 0.8823, 0.6848], ["O", 0.2324, 0.354, 0.5047], ["O", 0.626, 0.1798, 0.4037], ["O", 0.1983, 0.5394, 0.4766], ["O", 0.9035, 0.862, 0.5064], ["O", 0.0505, 0.7687, 0.5754], ["O", 0.4584, 0.8931, 0.808], ["O", 0.7128, 0.492, 0.3507], ["B", 0.7786, 0.7252, 0.7009], ["B", 0.0289, 0.0357, 0.2286], ["O", 0.3792, 0.3062, 0.2421], ["O", 0.628, 0.9034, 0.4337], ["O", 0.9326, 0.6314, 0.7871], ["O", 0.9954, 0.9965, 0.2777], ["O", 0.9704, 0.7137, 0.4113], ["P", 0.3719, 0.3991, 0.279], ["P", 0.7526, 0.3976, 0.6071], ["O", 0.7378, 0.5996, 0.6778], ["O", 0.8825, 0.9597, 0.8378], ["B", 0.2809, 0.854, 0.657], ["O", 0.899, 0.0791, 0.3799], ["O", 0.3091, 0.9403, 0.2898], ["P", 0.5915, 0.5399, 0.3501], ["O", 0.0087, 0.9581, 0.4147], ["O", 0.3125, 0.0594, 0.7365], ["O", 0.8218, 0.8465, 0.3581], ["O", 0.7928, 0.4938, 0.4359], ["B", 0.524, 0.7161, 0.515], ["O", 0.1139, 0.85, 0.761], ["O", 0.0113, 0.5891, 0.4764], ["O", 0.1754, 0.6595, 0.5429], ["O", 0.9173, 0.1996, 0.8557], ["O", 0.8723, 0.2701, 0.4056], ["B", 0.3873, 0.1872, 0.7155], ["O", 0.5731, 0.5849, 0.8294], ["O", 0.7686, 0.5579, 0.8507], ["P", 0.935, 0.0759, 0.8783], ["O", 0.9188, 0.0104, 0.5676], ["O", 0.0917, 0.3115, 0.3725], ["P", 0.1389, 0.4123, 0.3297], ["P", 0.1567, 0.2209, 0.4707], ["P", 0.794, 0.257, 0.5318], ["O", 0.0726, 0.1321, 0.9024], ["B", 0.8031, 0.5351, 0.8043], ["B", 0.7217, 0.8503, 0.3292], ["O", 0.6245, 0.418, 0.6195], ["H", 0.5339, 0.6181, 0.2613], ["H", 0.9567, 0.7419, 0.2792], ["H", 0.8418, 0.5898, 0.2796], ["H", 0.2351, 0.1815, 0.2236], ["H", 0.1527, 0.3053, 0.9057], ["H", 0.9641, 0.7429, 0.891], ["H", 0.4698, 0.6734, 0.8705], ["H", 0.1024, 0.8824, 0.8871]]}, "definitions": "The barrier for holes is the channel's valence edge less the insulator's, and that for electrons is the insulator's conduction edge less the channel's. By our own rule, the glass's valence edge passes over one filled level for every 20 anions, which in oxides usually puts it 0.2 to 0.7 eV under the highest, and with nitrogen can put it further. Its conduction edge passes over up to as many empty levels that are spread over fewer than ten atoms.", "run_times": ["r²SCAN and HSE06 on the channel in our DFT code, 2 runs (3 to 12 atoms): 22 to 28 s each on 16 vCPUs (AMD EPYC, Intel Xeon).", "melt, quench and vibrations of the glass with PET-MAD, 6 runs (124 atoms): 1,064 to 1,942 s each on 4 vCPUs (Intel Xeon).", "r²SCAN relaxation of the glass in our DFT code, 6 runs (124 atoms): 402 to 714 s each on 16 vCPUs (AMD EPYC).", "levels of the glass in our DFT code, once with HSE06 and twice with dielectric-dependent PBE0, 6 runs (124 atoms): 261 to 465 s each on 16 vCPUs (AMD EPYC, Intel Xeon).", "melt and quench of the film with PET-MAD, 16 runs (147 atoms): 931 to 3,254 s each on 4 vCPUs (AMD EPYC, Intel Xeon).", "relaxation of the sheet on the film with PET-MAD and D3, 16 runs (183 atoms): 341 to 824 s each on 4 vCPUs (AMD EPYC, Intel Xeon).", "r²SCAN+rVV10 relaxation of the stack in our DFT code, 16 runs (183 atoms): 63 to 159 s each on 16 vCPUs (AMD EPYC)."]}